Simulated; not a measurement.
{"formula": "Cu2CdSiSeS3", "space_group": "Cm", "property": "orbital make-up of the electronic states", "method": {"name": "r²SCAN, with Löwdin's projections of the states", "program": "our DFT code", "known_error": "In our tests on 61 crystals, our DFT code and VASP agreed within 0.05 eV on a centre and 1 point on a share nine times in ten, but another choice of orbitals often changes a share by 10 to 60% of itself, and typically moves a centre by 0.1 eV, or by 0.3 for an early metal's d and 0.7 for a metal's p."}, "notes": ["Our DFT code projects the states on free atoms' orbitals, made orthogonal by Löwdin's method, and our own script averages over energy, so counts and shares are approximate.", "A shell's centre is the mean energy of the middle 80% of its filled states, over all its element's atoms, and its marks are the means around their 10% and 90% points. Its count includes its share of the bonds, so a formally empty shell has one too.", "In our tests against measurement (in arXiv:1505.05245 and arXiv:2007.11150), r²SCAN put the d states of Zn and Cd 1.6 to 3.2 eV too high.", "Energies are from the valence-band top, and states are counted down to −12 eV, or −17 for Cd 4d, Si 3p, Se 4p and S 3p. A shell may have gaps between its marks, so its centre is a mean and needn't be a level. Weight in a distant band can pull a mark far out, and the centre too.", "The shares of the highest filled and the lowest empty state are means over any states that are degenerate with them. Those within 0.3 eV can differ, since a flatter band nearby can outweigh that state.", "These states are calculated without spin–orbit coupling, which would split Se 4p.", "The remaining notes are on the crystal's structure and ground state.", "r²SCAN puts Cu's and Ag's filled d levels too high, so such a compound's gap is typically 0.6 to 1.1 eV too narrow, and can close."], "caution": "Some of these results are doubtful; see the notes after them.", "values": {"filled_shells": {"Cu 3d": {"electrons_per_atom": 9.8, "centre_eV": -1.65, "lower_mark_eV": -3.7, "upper_mark_eV": -0.6}, "Cd 4d": {"electrons_per_atom": 10.0, "centre_eV": -8.98, "lower_mark_eV": -9.2, "upper_mark_eV": -8.4}, "Si 3p": {"electrons_per_atom": 2.2, "centre_eV": null, "lower_mark_eV": null, "upper_mark_eV": -2.7}, "Se 4p": {"electrons_per_atom": 4.8, "centre_eV": -3.52, "lower_mark_eV": -6.3, "upper_mark_eV": -0.7}, "S 3p": {"electrons_per_atom": 4.9, "centre_eV": -4.16, "lower_mark_eV": -6.8, "upper_mark_eV": -1.1}}, "shares_within_0.3_eV_of_the_valence_band_top_percent": {"Cu 3d": 53, "S 3p": 27, "Se 4p": 15, "Si 3p": 1, "the rest": 4}, "shares_within_0.3_eV_of_the_conduction_band_bottom_percent": {"S 3p": 10, "Se 4p": 5, "Cu 3d": 3, "Si 3p": 1, "the rest": 81}, "shares_of_the_highest_filled_state_percent": {"Cu 3d": 52, "S 3p": 36, "Se 4p": 8, "the rest": 3}, "shares_of_the_lowest_empty_state_percent": {"S 3p": 6, "Se 4p": 4, "Cu 3d": 2, "the rest": 88}}, "structure": {"cell": {"a": 7.823, "b": 7.805, "c": 6.473, "beta": 126.49}, "sites": [["Cu", "4b", 0, 0.2357, 0], ["Cd", "2a", 0.4908, 0, 0.4784], ["Si", "2a", 0.9813, 0, 0.4806], ["Se", "2a", 0.3443, 0, 0.7537], ["S", "2a", 0.8945, 0, 0.7394], ["S", "4b", 0.3595, 0.2823, 0.2265]], "relaxed_in": "r²SCAN", "starting_structure": "a calculated one from the Open Quantum Materials Database"}, "ground_state": {"method": "r²SCAN", "program": "our DFT code", "energy_above_hull_meV_per_atom": 14, "magnetic_order": "none"}, "notes_on_the_results": {"notes": ["Part of Si 3p lies far down, among the s bands, which pull its lower mark down to −14.1 eV, and can pull its centre too, which comes out at −7.62 eV, so neither is given as a value.", "The rest of the states lies in shells that aren't named, such as most elements' outer s, or in no orbital, as between the atoms. At the conduction-band bottom it is so large that the named shells are a poor description. Most metals' empty p shells aren't projected on, so their neighbours' counts and shares take in part of that weight."]}, "run_times": {"this_property": ["Our DFT code, r²SCAN single point with density of states (8 atoms, 5×5×5 k-mesh, 1,584-point k-mesh for the density of states): 24 s on 16 vCPUs (AMD EPYC)."]}}